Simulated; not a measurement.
{"formula": "CoRhTeO6", "space_group": "P-31c", "property": "orbital make-up of the electronic states", "method": {"name": "r²SCAN+U (U = 2.3 eV on Co), with Löwdin's projections of the states", "program": "our DFT code", "known_error": "In our tests on eleven compounds of Cr to Ni, VASP's U, which acts on other orbitals than our DFT code's, gave the d states 1 to 9 points more of the valence edge, in one made the lowest empty state another band's, and moved the d states' centre up by up to 0.4 eV and the anion's p down by up to 0.6 in the five where those were compared, while another choice of orbitals often changes a share by 10 to 60% of itself."}, "notes": ["Our DFT code projects the states on free atoms' orbitals, made orthogonal by Löwdin's method, and our own script averages over energy, so counts and shares are approximate.", "A shell's centre is the mean energy of the middle 80% of its filled states, over all its element's atoms, and its marks are the means around their 10% and 90% points. Its count includes its share of the bonds, so a formally empty shell has one too.", "What a shell has below the lowest energy that is counted, as in the 2s bands of N, O and F, is left out, so its count can be short.", "Energies are from the Fermi level, and states are counted down to −12 eV, or −17 for Te 5s. A shell may have gaps between its marks, so its centre is a mean and needn't be a level. Weight in a distant band can pull a mark far out, and the centre too.", "The U lowers the filled states of the shell that it acts on and raises the empty ones, so these figures depend on its size.", "Densities of states are of both spins, and are converged to about 5%, except beside narrow peaks and in dips. Those at the Fermi level are averaged over about 0.1 eV, so beside a steep edge they take in its tail.", "The rest of the states lies in shells that aren't named, such as most elements' outer s, or in no orbital, as between the atoms. Most metals' empty p shells aren't projected on, so their neighbours' counts and shares take in part of that weight.", "These states are calculated without spin–orbit coupling, which would split Te 5p.", "The remaining notes are on the crystal's structure and ground state.", "The magnetic orders were compared without spin–orbit coupling, which is strong on Rh, and can change which is lowest.", "r²SCAN+U can choose the wrong magnetic order, or give one to a crystal that really has none."], "caution": "The crystal's structure or ground state is in some doubt; see the notes after the results.", "values": {"filled_shells": {"Co 3d": {"electrons_per_atom": 7.1, "centre_eV": -3.06, "lower_mark_eV": -5.7, "upper_mark_eV": -0.9}, "Rh 4d": {"electrons_per_atom": 7.0, "centre_eV": -3.06, "lower_mark_eV": -6.7, "upper_mark_eV": -0.3}, "Te 5s": {"electrons_per_atom": 0.8, "centre_eV": -10.26, "lower_mark_eV": -10.8, "upper_mark_eV": -4.6}, "Te 5p": {"electrons_per_atom": 1.2, "centre_eV": -6.52, "lower_mark_eV": -7.5, "upper_mark_eV": -3.2}, "O 2p": {"electrons_per_atom": 4.9, "centre_eV": -3.84, "lower_mark_eV": -6.9, "upper_mark_eV": -1.2}}, "states_at_the_fermi_level_per_eV_per_atom": 0.43, "mean_states_per_eV_per_atom_in_ranges_from_the_fermi_level": {"−1.5 to 0 eV": 0.61, "−0.3 to 0 eV": 0.54, "0 to 0.3 eV": 0.25, "0 to 1.5 eV": 0.076}, "shares_at_the_fermi_level_percent": {"O 2p": 45, "Rh 4d": 44, "Co 3d": 8, "Te 5p": 1, "the rest": 2}, "states_at_the_fermi_level_per_eV_per_atom_of_its_element": {"Co 3d": 0.3, "Rh 4d": 1.7, "Te 5s": 0.017, "Te 5p": 0.029, "O 2p": 0.29}}, "structure": {"cell": {"a": 5.115, "c": 8.774}, "sites": [["Co", "2b", 0, 0, 0], ["Rh", "2c", "1/3", "2/3", 0.25], ["Te", "2d", "2/3", "1/3", 0.25], ["O", "12i", 0.0064, 0.3516, 0.6313]], "relaxed_in": "r²SCAN+U (U = 2.3 eV on Co)", "starting_structure": "a calculated one from the Alexandria database"}, "ground_state": {"method": "r²SCAN+U", "program": "our DFT code", "energy_above_hull_meV_per_atom": 64, "magnetic_order": "ferromagnetic", "kind_of_order_is_decided_in_this_method": false}, "notes_on_the_results": {"notes": ["Within 1.5 eV of the Fermi level the density of states, per eV and atom and averaged over about 0.1 eV, is highest (0.83) at −0.55 eV. Within 1.5 eV of the Fermi level it is lowest (0.000) at +1.45 eV.", "The remaining notes are on the crystal's structure and ground state.", "The magnetic order is undecided, since the lowest states are too close to rank with confidence.", "The electrons with a U may settle in several states, and this is the lowest that a search found in this cell.", "The crystal comes out as a metal with its U, which suits insulators: a U favours moments, and an order of charges or orbitals that would open a gap can be missed."]}, "run_times": {"this_property": ["Our DFT code, r²SCAN+U single point with density of states (18 atoms, 256 k-points, 1,800-point k-mesh for the density of states, spin-polarised): 2.0 min on 16 vCPUs (AMD EPYC)."]}}